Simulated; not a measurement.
{"formula": "Nb2AlC", "space_group": "P6_3/mmc", "property": "relaxed structure and ground state", "method": {"name": "OFR2", "program": "VASP 6.6.1", "in_general": "The crystal is relaxed with density functional theory in VASP, a plane-wave PAW code, using OFR2, a meta-GGA functional that takes the density's Laplacian in place of the orbitals' kinetic energy, with spin. DFT starts from a learned potential's guess (PET-MAD or PET-OMat) where that lies near the starting structure, and from the starting structure too where the guess goes far. A few collinear magnetic orders are tried wherever a moment survives, and the relaxation keeps the starting symmetry unless such an order lowers it. All this is at 0 K, for perfectly ordered crystals, without zero-point energy, spin–orbit coupling, a Hubbard U or long-range dispersion forces. VASP gives the energies, forces and stresses, and our own optimiser moves the atoms and the cell, with the stress corrected for the finite cutoff. In our tests 14 of 17 magnets with up to four atoms gave a result, for 4 to 38 core-hours each, and most larger ones hadn't after three hours on 16 CPUs. Its stress missed its energy's slope by enough to move the volumes of elemental H, Mn and Fe by 4 to 5%, and its forces on Zr were noisy by up to 0.08 eV/Å. Two elements that it doesn't take here converged in it to energies that seem too low by over 0.1 eV per atom, and a compound could do the same.", "caveats": ["In our tests this functional took one or more elements, which it isn't run on, to energies that seem too low by over 0.1 eV per atom. A compound could do the same."]}, "values": {"volume_Å3_per_atom": 14.44, "density_g_per_cm3": 6.46, "formation_energy_eV_per_atom": -0.602, "band_gap_eV": 0.0, "magnetic_order": "none"}, "structure": {"cell": {"a": 3.099, "c": 13.895}, "sites": [["Nb", "4f", "1/3", "2/3", 0.59], ["Al", "2c", "1/3", "2/3", 0.25], ["C", "2a", 0, 0, 0]], "relaxed_in": "OFR2", "starting_structure": "a calculated one from the Materials Project", "before_relaxation": {"space_group": "P6_3/mmc", "cell": {"a": 3.123, "c": 13.938}, "sites": [["Nb", "4f", "1/3", "2/3", 0.5897], ["Al", "2c", "1/3", "2/3", 0.25], ["C", "2a", 0, 0, 0]]}}, "notes_on_the_results": {"notes": ["Relaxed Nb₂AlC: space group P6_3/mmc, 8 atoms in the primitive cell, 14.44 Å³ per atom, 6.46 g/cm³", "Neighbours: Nb has 3 C at 2.18 Å, 3 Al at 2.85 Å and 9 Nb (3 at 3.08 and 6 at 3.10 Å). Al has 6 Nb at 2.85 Å and 6 Al at 3.10 Å [anticuboctahedron]. C has 6 Nb at 2.18 Å [CNb₆ octahedron].", "Formation energy: −0.602 eV per atom, from bcc Nb (space group Im-3m), fcc Al (space group Fm-3m) and graphite (space group P6_3/mmc).", "Magnetism: no moments. No lower state came from starting with parallel spins.", "Band gap (OFR2): none, so it is a metal. The density of states at the Fermi level, averaged over about 0.1 eV, is 0.41 per eV per atom."]}, "run_times": {"this_calculation": ["VASP, OFR2 single point, 4 runs (8 atoms): from 4.6 min (300 k-points, light settings) to 18 min (72 k-points, spin-polarised, light settings) on 4 vCPUs (AMD EPYC), summing to 52 min.", "The learned potential PET-OMat, finite-difference Hessian to precondition DFT's relaxation, 2 runs (8 atoms): 12 s each on 4 vCPUs (AMD EPYC).", "VASP, OFR2 relaxation, 2 runs (8 atoms, 4 steps): 7.2 min (507 k-points) and 7.7 min (300 k-points) on 16 vCPUs (AMD EPYC).", "VASP, OFR2 single point with band energies (8 atoms, 507 k-points, bands at 114 k-points): 4.3 min on 16 vCPUs (AMD EPYC).", "Together these used 8.7 vCPU-hours."]}}